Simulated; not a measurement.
{"material": "amorphous Si₈₄Ca₉B₇ oxide", "family": "silicate glasses and oxynitrides", "design": {"base": "Si", "second": "Ca", "second_percent": 9, "third": "B", "third_percent": 7, "fourth": null, "fourth_percent": 0, "nitrogen": 0}, "nominal_atomic_percent": {"B": 2.43, "Ca": 3.13, "O": 65.22, "Si": 29.22}, "method": "One cell of this glass, which learned potentials quenched from the melt and DFT then relaxed. One cell's values scatter about the glass's. Springs kept the hot anions from pairing. So fast a quench leaves more disorder than a real glass has, and the composition may really crystallise or unmix. VASP then calculated the cells in r²SCAN+rVV10 at one k-point, without spin. A cell counts as relaxed if no force is over 0.15 eV/Å. A learned potential proposes how the ions follow a strain or a field, and directions in which it slides are pinned. That can leave one cell's modulus a fifth too high. The moduli are Voigt's averages, an upper bound. Neighbours are counted within 1.32 times the cation's usual distance to its three nearest anions, and their means are over the cations. The mean bond length averages each kind of bond's median. The formation energy is from the elements' crystals and molecules, whose runs had their own cutoff and k-meshes, with no correction. The electrons' responses are plain r²SCAN's. The spectrum is of independent electrons on a finer mesh, with the empty bands raised by HSE06's shift. Tauc's line is fitted where α is 30,000 to 200,000 per cm, and no gap is given where it ends well below the cells' lowest transitions. The index is at 633 nm, from ε∞ in a finite field, with that spectrum's dispersion.", "check_against_measurements": {"summary": "Against measurements on dense films and bulk glasses of oxides and oxynitrides, this method's mean error, and its root-mean-square error in a change, were: density 1% low and 5% (45 cases); Young's modulus 18% low and 21% (29 cases); index 1% high and 3% (34 cases); dielectric constant κ 3% low and 37% (76 cases); Tauc gap 13% low and 23% (31 cases, and 1 with no value). Over amorphous materials of all sorts, they were 1% high and 2% for 50 bond lengths, and 1% high and 13% for 53 coordination numbers. No formation energy or thermal conductivity was compared.", "properties": {"density": {"bar": "met", "least_change_taken_as_resolved": "12%"}, "Young's modulus": {"bar": "missed, with an error in a change of 21% (23% among films), against a bar of 11% and 64% for predicting no change", "least_change_taken_as_resolved": "26%"}, "refractive index": {"bar": "missed, with an error in a change of 4.1% among films, against a bar of 3.5% and 19% for predicting no change", "least_change_taken_as_resolved": "7%"}, "dielectric constant κ": {"bar": "missed, with an error in a change of 37% (45% among films), against a bar of 15% and 90% for predicting no change", "least_change_taken_as_resolved": "57%"}, "Tauc gap": {"bar": "missed, with an error in a change of 23%, against a bar of 9% and 39% for predicting no change", "least_change_taken_as_resolved": "26%"}, "mean bond length": {"bar": "missed, with an error in a change of 2.7% among films, against a bar of 2% and 22% for predicting no change", "least_change_taken_as_resolved": "4%"}, "mean coordination number": {"bar": "missed, with an error in a change of 13% (15% among films), against a bar of 10% and 69% for predicting no change", "least_change_taken_as_resolved": "17%"}}}, "atoms_in_the_cell": {"B": 2, "Ca": 3, "O": 66, "Si": 30}, "density_g_per_cm3": 2.366, "youngs_modulus_gpa": 60.989, "mean_coordination": 4.171, "mean_bond_length_angstrom": 1.717, "formation_energy_ev_per_atom": -2.979, "static_dielectric_constant": 4.6, "refractive_index": 1.504, "tauc_gap_ev": 7.312, "bulk_modulus_gpa": 31.79, "shear_modulus_gpa": 25.837, "electronic_dielectric_constant": 2.235, "hse06_gap_between_levels_at_gamma_ev": 5.971, "failures": [], "structure_from_the_learned_potential": {"cubic_cell_side_angstrom": 11.317, "positions_angstrom": {"B": [[9.929, 7.955, 7.58], [4.69, 1.337, 0.231]], "Ca": [[1.774, 2.13, 0.863], [3.742, 3.091, 9.325], [4.455, 7.463, 9.919]], "O": [[10.387, 3.452, 3.614], [5.844, 4.266, 6.397], [5.702, 4.618, 10.884], [10.682, 4.667, 5.836], [4.131, 2.775, 0.381], [10.216, 8.657, 8.703], [2.13, 10.218, 4.225], [8.879, 8.294, 6.785], [4.582, 1.043, 10.139], [0.857, 5.394, 3.852], [5.306, 10.962, 8.063], [0.613, 8.069, 3.817], [5.981, 5.823, 8.625], [7.285, 5.546, 3.172], [10.361, 11.082, 4.191], [3.152, 5.186, 9.566], [7.326, 3.238, 4.287], [0.576, 6.611, 1.544], [10.705, 6.886, 7.256], [8.091, 8.724, 10.335], [5.684, 1.796, 5.683], [8.558, 3.566, 1.86], [2.408, 7.27, 8.304], [10.164, 10.224, 10.866], [6.811, 6.715, 6.312], [7.968, 2.846, 6.77], [7.932, 7.916, 4.31], [11.269, 10.33, 1.856], [0.837, 6.314, 10.238], [2.367, 8.007, 5.737], [8.819, 10.874, 8.855], [3.986, 5.162, 1.513], [5.33, 7.341, 2.67], [0.999, 0.799, 5.607], [9.586, 4.625, 8.114], [2.751, 6.867, 3.077], [4.537, 9.597, 10.21], [8.336, 7.461, 1.741], [2.745, 11.103, 8.849], [1.103, 1.014, 3.0], [1.226, 11.299, 11.083], [0.894, 8.659, 0.021], [6.403, 7.593, 0.211], [0.145, 0.31, 8.71], [7.438, 3.706, 9.184], [3.343, 1.335, 4.415], [4.195, 6.227, 6.679], [0.256, 9.623, 5.964], [9.904, 0.373, 6.675], [5.97, 3.599, 2.086], [7.951, 5.981, 10.518], [11.248, 3.303, 1.075], [6.017, 1.086, 0.767], [9.712, 6.079, 3.719], [4.355, 8.689, 7.336], [5.586, 0.478, 3.373], [0.965, 4.991, 7.97], [9.515, 2.082, 8.699], [4.582, 10.721, 5.58], [9.908, 7.29, 11.216], [5.695, 9.824, 1.716], [1.862, 2.109, 9.837], [3.936, 7.763, 0.82], [6.644, 9.351, 6.231], [9.908, 1.326, 2.132], [3.857, 0.514, 1.189]], "Si": [[10.078, 2.969, 2.066], [5.487, 8.299, 1.311], [3.956, 6.677, 2.076], [1.823, 5.881, 9.048], [9.283, 9.565, 9.696], [4.999, 4.048, 0.91], [11.004, 11.133, 5.674], [1.141, 6.747, 3.032], [10.693, 4.889, 4.246], [10.92, 0.28, 2.775], [9.925, 0.587, 8.282], [8.201, 7.407, 0.05], [7.577, 8.077, 5.876], [7.344, 3.973, 2.842], [0.158, 7.195, 0.087], [0.25, 10.1, 0.289], [5.722, 5.763, 6.986], [6.725, 3.041, 5.761], [1.508, 0.581, 9.548], [5.265, 9.946, 6.818], [8.327, 6.784, 3.197], [8.643, 3.315, 8.171], [1.958, 0.525, 4.322], [4.839, 0.768, 4.763], [5.319, 0.072, 1.831], [3.274, 7.542, 6.959], [4.311, 10.909, 9.391], [1.345, 8.968, 4.935], [10.825, 5.285, 7.306], [6.858, 5.063, 9.835]]}}, "structure_relaxed_by_dft": {"cubic_cell_side_angstrom": 11.272, "positions_angstrom": {"B": [[9.918, 7.929, 7.531], [4.67, 1.341, 0.236]], "Ca": [[1.748, 2.174, 0.81], [3.756, 3.048, 9.237], [4.431, 7.419, 9.87]], "O": [[10.352, 3.401, 3.569], [5.842, 4.252, 6.375], [5.662, 4.648, 10.879], [10.619, 4.578, 5.825], [4.095, 2.774, 0.365], [10.222, 8.605, 8.67], [2.087, 10.2, 4.194], [8.868, 8.316, 6.756], [4.557, 1.038, 10.101], [0.866, 5.356, 3.88], [5.309, 10.924, 8.039], [0.561, 8.033, 3.836], [5.953, 5.803, 8.596], [7.237, 5.525, 3.176], [10.29, 11.099, 4.155], [3.164, 5.124, 9.513], [7.321, 3.208, 4.279], [0.576, 6.558, 1.567], [10.656, 6.838, 7.179], [8.073, 8.664, 10.275], [5.654, 1.784, 5.68], [8.5, 3.568, 1.834], [2.398, 7.213, 8.277], [10.143, 10.168, 10.828], [6.821, 6.7, 6.306], [7.938, 2.803, 6.776], [7.925, 7.898, 4.286], [11.234, 10.274, 1.858], [0.861, 6.243, 10.224], [2.336, 8.008, 5.733], [8.788, 10.81, 8.81], [3.924, 5.148, 1.54], [5.312, 7.327, 2.669], [0.981, 0.849, 5.57], [9.51, 4.619, 8.101], [2.731, 6.889, 3.102], [4.54, 9.546, 10.19], [8.317, 7.418, 1.732], [2.745, 11.028, 8.798], [1.083, 1.047, 2.957], [1.236, 11.255, 11.031], [0.925, 8.602, 0.029], [6.385, 7.538, 0.201], [0.146, 0.288, 8.654], [7.362, 3.663, 9.176], [3.333, 1.346, 4.371], [4.188, 6.214, 6.62], [0.218, 9.634, 5.947], [9.836, 0.441, 6.641], [5.905, 3.58, 2.109], [7.946, 5.929, 10.475], [11.19, 3.346, 1.025], [6.012, 1.108, 0.761], [9.673, 6.019, 3.71], [4.345, 8.654, 7.332], [5.591, 0.47, 3.369], [0.949, 4.94, 7.941], [9.478, 2.075, 8.729], [4.529, 10.68, 5.567], [9.89, 7.248, 11.175], [5.717, 9.789, 1.684], [1.864, 2.098, 9.753], [3.916, 7.733, 0.814], [6.619, 9.33, 6.184], [9.866, 1.324, 2.028], [3.849, 0.507, 1.201]], "Si": [[10.023, 2.972, 2.008], [5.473, 8.266, 1.293], [3.924, 6.67, 2.093], [1.822, 5.818, 9.016], [9.271, 9.51, 9.651], [4.943, 4.046, 0.928], [10.931, 11.146, 5.642], [1.124, 6.718, 3.06], [10.652, 4.825, 4.238], [10.862, 0.297, 2.728], [9.877, 0.592, 8.254], [8.184, 7.357, 0.045], [7.572, 8.067, 5.85], [7.295, 3.953, 2.839], [0.179, 7.138, 0.103], [0.278, 10.044, 0.293], [5.712, 5.751, 6.951], [6.713, 3.014, 5.751], [1.508, 0.563, 9.488], [5.246, 9.911, 6.791], [8.301, 6.749, 3.19], [8.593, 3.29, 8.181], [1.935, 0.557, 4.282], [4.818, 0.764, 4.743], [5.327, 0.078, 1.819], [3.257, 7.519, 6.933], [4.309, 10.853, 9.36], [1.305, 8.96, 4.927], [10.764, 5.239, 7.279], [6.816, 5.042, 9.814]]}}, "run_times": ["melt and quench on the learned potential PET-MAD-S 1.6 (with VASP's single points, to correct its pressure), 6 runs (98 to 101 atoms): 6,092 to 7,517 s each on 4 vCPUs (AMD EPYC).", "r²SCAN+rVV10 relaxation in VASP, 6 runs (98 to 101 atoms): 353 to 697 s each on 16 vCPUs (AMD EPYC).", "r²SCAN response to a field in VASP, 4 runs (98 to 101 atoms): 986 to 2,125 s each on 16 vCPUs (AMD EPYC, Intel Xeon).", "r²SCAN+rVV10 force constants in VASP, 4 runs (98 to 101 atoms): 463 to 660 s each on 16 vCPUs (AMD EPYC, Intel Xeon).", "r²SCAN+rVV10 elastic constants in VASP, 6 runs (98 to 101 atoms): 767 to 1,673 s each on 16 vCPUs (AMD EPYC, Intel Xeon).", "HSE06 levels in VASP, 4 runs (98 to 101 atoms): 127 to 193 s each on 16 vCPUs (AMD EPYC, Intel Xeon).", "r²SCAN optical spectrum in VASP, 4 runs (98 to 101 atoms): 477 to 754 s each on 16 vCPUs (AMD EPYC).", "r²SCAN response to a field in VASP (again, by damped steps, as the Born charges had missed their sum rule) (98 atoms): 1,098 s on 16 vCPUs (Intel Xeon)."]}